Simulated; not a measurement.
{"series": "AlH3Cl* → AlH2Cl* + H*, on the clean faces of conductors", "what_changes": "the face", "about": "These values are gathered from the members' own records, and the series may have further members that aren't given here. A pair of members is compared in the methods that have both. The methods disagree on it if two put it in opposite orders, each by more than any stated margin, and it's otherwise too close to tell if one is within that margin. Signs are counted likewise. A percentage is null where the mean size is within the margin. Agreement between methods doesn't show that they're right.", "quantities": [{"quantity": "the reaction's energy, in eV", "methods_and_checks": ["Plane-wave PAW DFT. rev-vdW-DF2 made the structures and vibrations, from starts that learned potentials proposed, and r²SCAN+rVV10, optB88-vdW and RPBE are single points on those structures. optB88-vdW is close kin to rev-vdW-DF2, so their agreement shows little, and RPBE has no dispersion, so it binds large fragments too weakly. A star marks what is adsorbed. Each fragment is alone in its cell on a clean face, where a film that grows is crowded and rough. Energies are electronic, with no zero-point energy unless they say so. Against 9 binding energies of H, O and small molecules on Ru, Rh and Ir, derived from measurements, the mean absolute error was 0.33 eV (29% of the mean size) in rev-vdW-DF2, 0.49 (43%) in r²SCAN+rVV10, 0.33 (29%) in optB88-vdW and 0.29 (25%) in RPBE. In rev-vdW-DF2, all of them were too strong. RPBE's error is mostly that of NH₃ and two alkanes, which it binds too weakly or not at all. In rev-vdW-DF2, 7 differences between them of over 0.2 eV (0.61 on average) were 25% off, and 100% had the right sign. So rev-vdW-DF2 missed our pass mark (0.2 eV and 25%, with differences under 50% off and 85% right in sign). Trends between faces are barely tested. No measured case had a halogen, a precursor or a large ligand, or was on Mo or a compound. In all 26 whole reactions that were checked against tabulated enthalpies (of metal halides, carbonyls and RuO₄), all four methods put the way from the gaseous precursor to the film too far uphill, by a mean 1.6 to 1.9 eV a molecule (47% to 57% of the mean size). Their spread doesn't show this error, and how it's shared among the steps is unknown."], "members": [{"member": "Al₃Sc(111)", "rev-vdW-DF2": -0.46, "r²SCAN+rVV10": -0.58, "optB88-vdW": -0.41, "RPBE": -0.5}, {"member": "Al₃Ta(110)", "rev-vdW-DF2": 0.11, "r²SCAN+rVV10": 0.09, "optB88-vdW": 0.09, "RPBE": 0.02}, {"member": "Al₃Ti(110)", "rev-vdW-DF2": -0.09, "r²SCAN+rVV10": -0.1, "optB88-vdW": -0.1, "RPBE": -0.12}, {"member": "CoAl(110)", "rev-vdW-DF2": -0.84, "r²SCAN+rVV10": -1.0, "optB88-vdW": -0.73, "RPBE": -0.93}, {"member": "Cu(111)", "rev-vdW-DF2": -0.07, "r²SCAN+rVV10": -0.11, "optB88-vdW": -0.04, "RPBE": -0.07}, {"member": "D0₂₃-ZrAl₃(110)", "rev-vdW-DF2": -0.31, "r²SCAN+rVV10": -0.34, "optB88-vdW": -0.31, "RPBE": -0.39}, {"member": "Ir(111)", "note": "AlH3Cl* is 1.03 eV higher in rev-vdW-DF2 in the lowest pose found with no bond past the usual limit. AlH2Cl* is 1.02 eV higher in rev-vdW-DF2 in the lowest pose found with no bond past the usual limit.", "rev-vdW-DF2": 0.02, "r²SCAN+rVV10": 0.07, "optB88-vdW": 0.0, "RPBE": 0.02}, {"member": "IrAl(110)", "rev-vdW-DF2": -0.62, "r²SCAN+rVV10": -0.79, "optB88-vdW": -0.52, "RPBE": -0.75}, {"member": "Mo(110)", "note": "AlH3Cl* is 0.12 eV higher in rev-vdW-DF2 in the lowest pose found with no bond past the usual limit.", "rev-vdW-DF2": -0.53, "r²SCAN+rVV10": -0.57, "optB88-vdW": -0.53, "RPBE": -0.54}, {"member": "NiAl(100)", "rev-vdW-DF2": 0.01, "r²SCAN+rVV10": 0.05, "optB88-vdW": 0.0, "RPBE": -0.02}, {"member": "NiAl(110)", "rev-vdW-DF2": -0.11, "r²SCAN+rVV10": -0.14, "optB88-vdW": -0.09, "RPBE": -0.11}, {"member": "Ni₂Al₃(10-11)", "rev-vdW-DF2": -0.08, "r²SCAN+rVV10": 0.13, "optB88-vdW": -0.17, "RPBE": -0.02}, {"member": "RhAl(110)", "rev-vdW-DF2": -0.47, "r²SCAN+rVV10": -0.59, "optB88-vdW": -0.36, "RPBE": -0.58}, {"member": "Ru(0001)", "rev-vdW-DF2": -0.01, "r²SCAN+rVV10": 0.01, "optB88-vdW": 0.01, "RPBE": 0.01}, {"member": "RuAl(100)", "rev-vdW-DF2": 0.57, "r²SCAN+rVV10": 0.69, "optB88-vdW": 0.51, "RPBE": 0.43}, {"member": "RuAl(110)", "rev-vdW-DF2": -1.09, "r²SCAN+rVV10": -1.14, "optB88-vdW": -1.06, "RPBE": -1.09}, {"member": "W(110)", "rev-vdW-DF2": -0.22, "r²SCAN+rVV10": -0.3, "optB88-vdW": -0.18, "RPBE": -0.24}, {"member": "γ-TiAl(110)", "note": "AlH3Cl* is 0.11 eV higher in rev-vdW-DF2 in the lowest pose found with no bond past the usual limit. AlH2Cl* is 0.14 eV higher in rev-vdW-DF2 in the lowest pose found with no bond past the usual limit.", "rev-vdW-DF2": -0.3, "r²SCAN+rVV10": -0.31, "optB88-vdW": -0.25, "RPBE": -0.21}, {"member": "η₂-CuAl(001)", "rev-vdW-DF2": 0.25, "r²SCAN+rVV10": 0.36, "optB88-vdW": 0.22, "RPBE": 0.22}, {"member": "θ-CuAl₂(001)", "rev-vdW-DF2": 0.28, "r²SCAN+rVV10": 0.36, "optB88-vdW": 0.24, "RPBE": 0.14}, {"member": "θ-CuAl₂(101)", "rev-vdW-DF2": -0.37, "r²SCAN+rVV10": -0.46, "optB88-vdW": -0.34, "RPBE": -0.51}], "agreement": {"margin": 0.05, "all methods but RPBE": {"on_each_member's_sign": {"agree": 16, "disagree": 1, "too_close_to_tell": 4}, "on_each_pair's_order": {"agree": 180, "disagree": 6, "too_close_to_tell": 24}}, "all methods": {"on_each_member's_sign": {"agree": 15, "disagree": 1, "too_close_to_tell": 5}, "on_each_pair's_order": {"agree": 177, "disagree": 6, "too_close_to_tell": 27}}, "r²SCAN+rVV10 against rev-vdW-DF2": {"on_each_member's_sign": {"agree": 17, "disagree": 1, "too_close_to_tell": 3}, "on_each_pair's_order": {"agree": 188, "disagree": 3, "too_close_to_tell": 19}, "mean_difference": -0.0162, "mean_absolute_difference_as_percent_of_the_mean_size": 23.5, "mean_absolute_difference_in_changes_between_members_as_percent_of_their_mean_size": 24.8}, "optB88-vdW against rev-vdW-DF2": {"on_each_member's_sign": {"agree": 17, "disagree": 0, "too_close_to_tell": 4}, "on_each_pair's_order": {"agree": 190, "disagree": 0, "too_close_to_tell": 20}, "mean_difference": 0.0148, "mean_absolute_difference_as_percent_of_the_mean_size": 12.8, "mean_absolute_difference_in_changes_between_members_as_percent_of_their_mean_size": 13.6}, "RPBE against rev-vdW-DF2": {"on_each_member's_sign": {"agree": 16, "disagree": 0, "too_close_to_tell": 5}, "on_each_pair's_order": {"agree": 185, "disagree": 0, "too_close_to_tell": 25}, "mean_difference": -0.0433, "mean_absolute_difference_as_percent_of_the_mean_size": 18.4, "mean_absolute_difference_in_changes_between_members_as_percent_of_their_mean_size": 17.4}}}, {"quantity": "the barrier, as the rise from the reactants to the highest of them, the top and the products, in eV", "methods_and_checks": ["Plane-wave PAW DFT. rev-vdW-DF2 made the structures and vibrations, from starts that learned potentials proposed, and r²SCAN+rVV10, optB88-vdW and RPBE are single points on those structures. optB88-vdW is close kin to rev-vdW-DF2, so their agreement shows little, and RPBE has no dispersion, so it binds large fragments too weakly. A star marks what is adsorbed. Each fragment is alone in its cell on a clean face, where a film that grows is crowded and rough. Energies are electronic, with no zero-point energy unless they say so. Against 15 barriers of small molecules on Ru, Rh, Ir and NiAl, derived from measurements (three are those of functionals that match molecular beams, one of them RPBE), the mean absolute error was 0.41 eV (46% of the mean size) in rev-vdW-DF2, 0.50 (55%) in r²SCAN+rVV10, 0.35 (39%) in optB88-vdW and 0.16 (18%) in RPBE. On average rev-vdW-DF2 put the 7 from the gas 0.56 eV (77%) too low, the 5 splittings on the surface 0.29 eV (31%) too low and the 3 recombinations 0.28 eV (22%) too high. In rev-vdW-DF2, 29 differences between them of over 0.2 eV (0.87 on average) were 58% off, and 86% had the right sign. So rev-vdW-DF2 missed our pass mark (0.2 eV and 25%, with differences under 50% off and 85% right in sign). RPBE met it. Trends between faces are barely tested. No measured case had a halogen, a precursor or a large ligand, or was on Mo or a silicide. In all 26 whole reactions that were checked against tabulated enthalpies (of metal halides, carbonyls and RuO₄), all four methods put the way from the gaseous precursor to the film too far uphill, by a mean 1.6 to 1.9 eV a molecule (47% to 57% of the mean size). Their spread doesn't show this error, and how it's shared among the steps is unknown."], "members": [{"member": "Al₃Sc(111)", "note": "The saddle's mode hardly changes the reacting Al–H distance, so it's mainly another motion, such as a turn, a slide or an approach to the slab. On a rigid slab the saddle has no imaginary mode, so its lowest one is left out of the rates.", "rev-vdW-DF2": 0.0, "r²SCAN+rVV10": 0.0, "optB88-vdW": 0.05, "RPBE": 0.0}, {"member": "Al₃Ta(110)", "rev-vdW-DF2": 0.21, "r²SCAN+rVV10": 0.22, "optB88-vdW": 0.19, "RPBE": 0.14}, {"member": "Al₃Ti(110)", "note": "The saddle's mode hardly changes the reacting Al–H distance, so it's mainly another motion, such as a turn, a slide or an approach to the slab.", "rev-vdW-DF2": 0.16, "r²SCAN+rVV10": 0.2, "optB88-vdW": 0.19, "RPBE": 0.23}, {"member": "CoAl(110)", "rev-vdW-DF2": 0.03, "r²SCAN+rVV10": 0.04, "optB88-vdW": 0.05, "RPBE": 0.04}, {"member": "Cu(111)", "rev-vdW-DF2": 0.09, "r²SCAN+rVV10": 0.07, "optB88-vdW": 0.12, "RPBE": 0.1}, {"member": "D0₂₃-ZrAl₃(110)", "rev-vdW-DF2": 0.07, "r²SCAN+rVV10": 0.11, "optB88-vdW": 0.07, "RPBE": 0.07}, {"member": "Ir(111)", "note": "In DFT a rough band between a minimum of the reactants and one of the products showed no saddle above both, so the top is the highest minimum on it. AlH3Cl* is 1.03 eV higher in rev-vdW-DF2 in the lowest pose found with no bond past the usual limit. AlH2Cl* is 1.02 eV higher in rev-vdW-DF2 in the lowest pose found with no bond past the usual limit.", "rev-vdW-DF2": 0.14, "r²SCAN+rVV10": 0.17, "optB88-vdW": 0.17, "RPBE": 0.17}, {"member": "IrAl(110)", "rev-vdW-DF2": 0.22, "r²SCAN+rVV10": 0.18, "optB88-vdW": 0.24, "RPBE": 0.12}, {"member": "Mo(110)", "note": "In DFT a rough band between a minimum of the reactants and one of the products showed no saddle above both, so the top is the highest minimum on it. AlH3Cl* is 0.12 eV higher in rev-vdW-DF2 in the lowest pose found with no bond past the usual limit. ", "rev-vdW-DF2": 0.04, "r²SCAN+rVV10": 0.05, "optB88-vdW": 0.03, "RPBE": 0.26}, {"member": "NiAl(100)", "rev-vdW-DF2": 0.29, "r²SCAN+rVV10": 0.41, "optB88-vdW": 0.26, "RPBE": 0.46}, {"member": "NiAl(110)", "rev-vdW-DF2": 0.05, "r²SCAN+rVV10": 0.05, "optB88-vdW": 0.06, "RPBE": 0.05}, {"member": "Ni₂Al₃(10-11)", "rev-vdW-DF2": 0.4, "r²SCAN+rVV10": 0.56, "optB88-vdW": 0.38, "RPBE": 0.34}, {"member": "RhAl(110)", "rev-vdW-DF2": 0.06, "r²SCAN+rVV10": 0.06, "optB88-vdW": 0.07, "RPBE": 0.06}, {"member": "Ru(0001)", "rev-vdW-DF2": 0.08, "r²SCAN+rVV10": 0.09, "optB88-vdW": 0.09, "RPBE": 0.09}, {"member": "RuAl(100)", "rev-vdW-DF2": 0.99, "r²SCAN+rVV10": 1.12, "optB88-vdW": 0.97, "RPBE": 0.93}, {"member": "RuAl(110)", "rev-vdW-DF2": 0.02, "r²SCAN+rVV10": 0.03, "optB88-vdW": 0.03, "RPBE": 0.02}, {"member": "W(110)", "rev-vdW-DF2": 0.05, "r²SCAN+rVV10": 0.04, "optB88-vdW": 0.06, "RPBE": 0.05}, {"member": "γ-TiAl(110)", "note": "AlH3Cl* is 0.11 eV higher in rev-vdW-DF2 in the lowest pose found with no bond past the usual limit. AlH2Cl* is 0.14 eV higher in rev-vdW-DF2 in the lowest pose found with no bond past the usual limit.", "rev-vdW-DF2": 0.13, "r²SCAN+rVV10": 0.13, "optB88-vdW": 0.18, "RPBE": 0.2}, {"member": "η₂-CuAl(001)", "rev-vdW-DF2": 0.47, "r²SCAN+rVV10": 0.62, "optB88-vdW": 0.44, "RPBE": 0.63}, {"member": "θ-CuAl₂(001)", "rev-vdW-DF2": 0.56, "r²SCAN+rVV10": 0.63, "optB88-vdW": 0.51, "RPBE": 0.49}, {"member": "θ-CuAl₂(101)", "rev-vdW-DF2": 0.28, "r²SCAN+rVV10": 0.24, "optB88-vdW": 0.28, "RPBE": 0.29}], "agreement": {"margin": 0.05, "all methods but RPBE": {"on_each_member's_sign": {"agree": 15, "disagree": 0, "too_close_to_tell": 6}, "on_each_pair's_order": {"agree": 147, "disagree": 0, "too_close_to_tell": 63}}, "all methods": {"on_each_member's_sign": {"agree": 15, "disagree": 0, "too_close_to_tell": 6}, "on_each_pair's_order": {"agree": 133, "disagree": 12, "too_close_to_tell": 65}}, "r²SCAN+rVV10 against rev-vdW-DF2": {"on_each_member's_sign": {"agree": 15, "disagree": 0, "too_close_to_tell": 6}, "on_each_pair's_order": {"agree": 153, "disagree": 0, "too_close_to_tell": 57}, "mean_difference": 0.0324, "mean_absolute_difference_as_percent_of_the_mean_size": 20.7, "mean_absolute_difference_in_changes_between_members_as_percent_of_their_mean_size": 27.1}, "optB88-vdW against rev-vdW-DF2": {"on_each_member's_sign": {"agree": 15, "disagree": 0, "too_close_to_tell": 6}, "on_each_pair's_order": {"agree": 155, "disagree": 0, "too_close_to_tell": 55}, "mean_difference": 0.00476, "mean_absolute_difference_as_percent_of_the_mean_size": 10.6, "mean_absolute_difference_in_changes_between_members_as_percent_of_their_mean_size": 13.1}, "RPBE against rev-vdW-DF2": {"on_each_member's_sign": {"agree": 15, "disagree": 0, "too_close_to_tell": 6}, "on_each_pair's_order": {"agree": 143, "disagree": 9, "too_close_to_tell": 58}, "mean_difference": 0.019, "mean_absolute_difference_as_percent_of_the_mean_size": 25.8, "mean_absolute_difference_in_changes_between_members_as_percent_of_their_mean_size": 37.1}}}]}